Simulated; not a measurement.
{"formula": "Zr2MoZn", "space_group": "P4/mmm", "property": "electric field gradients and quadrupole couplings", "method": {"name": "r²SCAN", "program": "dft", "known_error": "In our tests on 74 crystals, 83 quadrupole couplings of various elements lay typically 10% from the measured ones, and within 25% four times in five, though small ones can be far off."}, "notes": ["The gradients are for atoms at rest. Vzz is the tensor's principal value of largest size. A coupling is the size of eQVzz/h, for the isotope's tabulated quadrupole moment Q (Stone, IAEA, INDC(NDS)-0833, 2021)."], "caution": "Some of these results are doubtful; see the notes after them.", "structure": {"cell": {"a": 3.41, "c": 6.412}, "sites": [["Zr", "2g", 0, 0, 0.2413], ["Mo", "1c", 0.5, 0.5, 0], ["Zn", "1d", 0.5, 0.5, 0.5]], "relaxed_in": "r²SCAN", "starting_structure": "a calculated one from the Alexandria database"}, "values": {"sites": {"Zr": {"Vzz_1e21_V_per_m2": 4.27, "asymmetry": 0.0, "isotope": "91Zr", "quadrupole_coupling_size_MHz": 18.2, "highest_NQR_line_MHz": 5.45}, "Mo": {"Vzz_1e21_V_per_m2": 8.03, "asymmetry": 0.0, "isotope": "95Mo", "quadrupole_coupling_size_MHz": 4.27, "highest_NQR_line_MHz": 1.28}, "Zn": {"Vzz_1e21_V_per_m2": -1.68, "asymmetry": 0.0, "Vzz_axis": "along c (towards a neighbouring Mo)", "isotope": "67Zn", "quadrupole_coupling_size_MHz": 4.94, "highest_NQR_line_MHz": 1.48}}}, "ground_state": {"method": "r²SCAN", "program": "dft", "energy_above_hull_meV_per_atom": 25, "magnetic_order": "none"}, "notes_on_the_results": {"notes": ["At Zr and Mo, a coarser mesh of k-points may change the gradient by up to a quarter, or by 0.04 × 10²¹ V/m² where it is small."]}, "run_times": {"this_property": ["r²SCAN single point with electric field gradients (4 atoms, 13,750 k-points): 15 s on 16 vCPUs (AMD EPYC).", "r²SCAN single point with electric field gradients (4 atoms, 5,202 k-points): 22 s on 4 vCPUs (AMD EPYC).", "Together these used 5.5 vCPU-minutes."]}}